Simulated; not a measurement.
{"formula": "NiRhPt", "space_group": "Cm", "property": "magnetic ground state among collinear orders", "method": {"name": "r²SCAN", "program": "dft", "known_error": "On metals of V to Ni other than oxides and halides in our tests, it told rightly whether a magnet has a net moment or is an antiferromagnet in 82 of 96, made strong magnets' net moments 14% too large on average, and gave moments to 13 of 22 that have no magnetic order. Its competing phases and elements may have used any of our builds. Put on one zero, their energies agreed within 0.13 meV per atom in nine of ten, but about one magnetic run in fifty ended in another state."}, "notes": ["The moments are spins alone, and a site's is that within a sphere whose radius is about 0.4 of its atom's shortest bond.", "A label such as Ni1 counts that element's sites, in the structure's order.", "The values with spin–orbit coupling rest on a further run, with no atom moved and the spins started along c. All the others leave it out.", "Moments that are too large can reverse the polarisation's sign, as they do in iron.", "In our tests r²SCAN made most magnetic metals' net moments too large, a few by over half. A weak moment can be several times too large, and even a large one may not be real.", "The magnetic orders were compared without spin–orbit coupling, which is strong on Rh, and can change which is lowest."], "caution": "Some of these results are doubtful; see the notes after them.", "structure": {"cell": {"a": 8.402, "b": 3.78, "c": 5.331, "beta": 107.64}, "sites": [["Ni", "2a", 0, 0, 0], ["Ni", "2a", 0.3331, 0, 0.6679], ["Rh", "2a", -0.0001, 0, 0.5048], ["Rh", "2a", 0.6691, 0, 0.3416], ["Pt", "2a", 0.3374, 0, 0.1669], ["Pt", "2a", 0.6626, 0, 0.8349]], "relaxed_in": "r²SCAN", "starting_structure": "a calculated one from the Alexandria database"}, "values": {"magnetic_order": "ferromagnetic", "kind_of_order_is_decided_in_this_method": true, "net_moment_μB_per_formula_unit": 2.02, "magnetisation_T": 0.58, "site_moments_μB": {"Ni1": 1.03, "Ni2": 1.03, "Rh1": 0.78, "Rh2": 0.71, "Pt1": 0.33, "Pt2": 0.37}, "spin_polarisation_at_fermi_level_percent": -32, "with_spin_orbit": {"sizes_of_spin_moments_μB": {"Ni": 0.99, "Rh": 0.69, "Pt": 0.32}, "net_spin_moment_μB_per_formula_unit": 1.9}, "without_it_on_the_same_k_points": {"sizes_of_spin_moments_μB": {"Ni": 1.02, "Rh": 0.72, "Pt": 0.33}, "net_spin_moment_μB_per_formula_unit": 1.96}, "list_of_orders": [{"order": "parallel spins", "energy_meV_per_magnetic_atom": 0}, {"order": "spins opposed in all of the Rh1–Rh2 pairs at 2.65 Å, none of the Ni2–Rh1 pairs at 2.67 Å, all of the Ni1–Ni2 pairs at 2.68 Å, none of the Ni1–Rh1 pairs at 2.69 Å and none of the Ni1–Ni2 pairs at 3.74 Å (0.2 to 0.5 μB on Rh and 0.1 μB on Pt)", "energy_meV_per_magnetic_atom": 35}, {"order": "spins opposed in none of the Ni1–Ni2 pairs at 2.68 Å and all at 3.74 Å (0.5 μB on only half of the Rh and no moment on Pt)", "energy_meV_per_magnetic_atom": 37}]}, "ground_state": {"method": "r²SCAN", "program": "dft", "energy_above_hull_meV_per_atom": 38}, "notes_on_the_results": {"notes": ["By their coarse meshes of k-points, the list's energies can be several meV off.", "The polarisation is averaged over about 0.1 eV, and is negative since it favours the minority spin.", "This is the lowest state found from 42 collinear starts. The list's distances and energies, per Ni or Rh atom, are from rougher runs with fewer k-points, on the structure relaxed from parallel spins. With the two compared states relaxed and with the full k-points, the best other state lies 35 meV per Ni or Rh atom higher. The list leaves out further states, from +40 up."]}}